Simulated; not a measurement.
{"formula": "NiS2", "space_group": "Pa-3", "property": "the elastic constants, and the bulk, shear and Young's moduli", "method": {"name": "small strains, starting from the crystal as relaxed in r²SCAN+D3", "program": "our DFT code", "run_in": "r²SCAN+D3", "as_run": ["Our DFT code strained the relaxed crystal, in r²SCAN+D3."], "in_general": "The cell is strained slightly along each independent direction, its atoms are relaxed, and the elastic constants are read from the stresses, in the ground state's own method and magnetic order. The moduli are Hill's means for a dense polycrystal at 0 K. They say how a perfect crystal gives at first, and nothing of when it yields or breaks. Our DFT code, VASP or ABINIT gives the forces and stresses, and our own scripts fit the constants to them. Outside our DFT code they also relax the atoms, and they correct VASP's stress for its cutoff."}, "notes": ["Our DFT code strained the relaxed crystal, in r²SCAN+D3."], "structure": {"cell": {"a": 5.653}, "sites": [["Ni", "4a", 0, 0, 0], ["S", "8c", 0.3944, 0.3944, 0.3944]], "relaxed_in": "r²SCAN+D3", "starting_structure": "a measured one from the Crystallography Open Database"}, "values": {"bulk_modulus_in_GPa": 98, "shear_modulus_in_GPa": 74, "Young's_modulus_in_GPa": 177}, "notes_on_the_results": {"notes": ["Elastic constants in GPa (atoms relaxed under strains of about 1%, averaged over magnetic domains): C₁₁ = 202, C₁₂ = 45.9, C₄₄ = 70.9.", "A polycrystal, by Hill's mean: bulk modulus 98.0 GPa, shear modulus 73.7 GPa, Young's modulus 177 GPa, Poisson's ratio 0.20."]}, "run_times": {"this_calculation": ["Our DFT code, r²SCAN+D3 relaxation in a fixed cell for the elastic constants, 7 runs (24 atoms, 144 k-points, spin-polarised): from 80 s (1 step) to 9.2 min (5 steps) on 16 vCPUs, summing to 37 min."]}}